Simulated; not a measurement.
{"formula": "RbBrF6", "space_group": "R-3m", "property": "Seebeck coefficient against doping and temperature", "of": {"carriers": "electrons"}, "method": {"name": "Boltzmann equation at a constant relaxation time, on r²SCAN's bands with spin–orbit coupling", "program": "The DFT code and BoltzTraP2 26.3.1", "known_error": "In our only tests with gaps over 1 eV in r²SCAN, on three oxides and TiCoSb, whose gaps reach 2.2 eV, it fell short of all 14 measured coefficients, typically by a third."}, "notes": ["BoltzTraP2 interpolated the bands from 55 k-points that symmetry leaves distinct, and misses further points near the edges by about 1 meV.", "Each mass is that of one parabolic band with as many electrons and the same conductivity or Seebeck coefficient.", "The values without an axis are for grains of all orientations side by side.", "While one sign of carrier conducts, the coefficient depends on how the relaxation time changes with energy, and not on its length. The second set of values has scattering in proportion to the density of states, which in doped crystals missed measurements by more, nearly always falling short, and sometimes had the wrong sign.", "Doping only moves the Fermi level in the static crystal's bands, which is crude at 10²¹ per cm³. Phonon drag and polarons are left out, and whether the crystal can be so doped or so heated isn't calculated.", "The remaining notes are on the crystal's structure and ground state.", "The gap of a halide in r²SCAN is typically 25 to 35% too narrow, by our tests."], "caution": "Some of these results are doubtful; see the notes after them.", "structure": {"cell": {"a": 7.761, "c": 7.575}, "sites": [["Rb", "3a", 0, 0, 0], ["Br", "3b", 0, 0, 0.5], ["F", "18h", 0.1127, 0.8873, 0.6469]], "relaxed_in": "r²SCAN", "starting_structure": "a calculated one from the Materials Cloud three-dimensional crystals database, as copied in the data set Massive Atomic Diversity"}, "values": {"net_doping_per_cm3": [1e+18, 1e+19, 1e+20, 1e+21], "seebeck_coefficient_microvolt_per_K": {"300 K": [-780, -581, -383, -185], "600 K": [-818, -619, -421, -220], "900 K": [-831, -633, -434, -232]}, "seebeck_coefficient_with_scattering_by_density_of_states_microvolt_per_K": {"300 K": [-747, -549, -351, -158], "600 K": [-809, -610, -412, -214], "900 K": [-832, -634, -435, -235]}, "seebeck_coefficient_by_axis_microvolt_per_K": {"a": {"300 K": [-783, -584, -386, -187], "600 K": [-819, -620, -422, -220], "900 K": [-832, -633, -434, -233]}, "c": {"300 K": [-776, -578, -380, -183], "600 K": [-817, -618, -420, -219], "900 K": [-831, -632, -434, -232]}}, "conductivity_over_relaxation_time_1e18_per_ohm_m_s": {"300 K": [0.0043, 0.043, 0.43, 3.9], "600 K": [0.0028, 0.028, 0.28, 2.6], "900 K": [0.002, 0.02, 0.2, 1.9]}, "conductivity_over_relaxation_time_by_axis_1e18_per_ohm_m_s": {"a": {"300 K": [0.0032, 0.032, 0.32, 3.0], "600 K": [0.0021, 0.021, 0.21, 2.0], "900 K": [0.0016, 0.016, 0.16, 1.5]}, "c": {"300 K": [0.0064, 0.064, 0.64, 5.8], "600 K": [0.0041, 0.041, 0.41, 3.8], "900 K": [0.003, 0.03, 0.3, 2.8]}}, "fermi_level_above_the_conduction_band_bottom_eV": {"300 K": [-0.18, -0.12, -0.06, 0.0], "600 K": [-0.41, -0.29, -0.17, -0.05], "900 K": [-0.65, -0.48, -0.3, -0.11]}, "conductivity_mass_in_electron_masses": {"300 K": [6.6, 6.6, 6.6, 7.2], "600 K": [10, 10, 10, 11], "900 K": [14, 14, 14, 15]}, "seebeck_mass_in_electron_masses": {"300 K": [9.2, 9.2, 9.1, 8.4], "600 K": [6.2, 6.2, 6.1, 5.7], "900 K": [4.6, 4.6, 4.5, 4.2]}, "highest_power_factor_over_relaxation_time_1e10_W_per_m_K2_s": {"300 K": 14, "600 K": 13, "900 K": 10}, "doping_at_that_power_factor_per_cm3": {"300 K": 1e+21, "600 K": 1e+21, "900 K": 1e+21}, "seebeck_coefficient_at_that_power_factor_microvolt_per_K": {"300 K": -185, "600 K": -220, "900 K": -232}, "gap_of_these_bands_eV": 4.01}, "ground_state": {"method": "r²SCAN", "program": "dft", "energy_above_hull_meV_per_atom": 0, "magnetic_order": "none"}, "notes_on_the_results": {"notes": ["The electrons are so heavy that they may hop rather than move in bands, which the calculation assumes.", "The bands have a gap of 4.01 eV, against a gap of 4.23 eV without spin–orbit coupling.", "Within 0.3 eV of their bottom, the conduction bands have minima at a point near k = (0, 0, 0.71) (2 valleys). Here k is in the reciprocal axes of the conventional cell. Valleys with a barrier of under 15 meV between them count as one.", "The highest power factor is sought among the dopings of 10¹⁷ to 10²¹ per cm³ that give the coefficient the carriers' own sign, and leave the Fermi level within 0.5 eV of the gap. At 300, 600 and 900 K it is still rising at one of those limits."]}, "run_times": {"this_property": ["r²SCAN+SOC single point with band energies, 2 runs (8 atoms, 108 k-points): 6 s (bands at 39 k-points) and 8 s (bands at 44 k-points) on 16 vCPUs (AMD EPYC).", "BoltzTraP2, band interpolation and Boltzmann transport (8 atoms, 4 bands, 55 irreducible k-points): 3 s on 4 vCPUs (AMD EPYC).", "BoltzTraP2, band interpolation and search for valleys (8 atoms, 4 bands, 55 irreducible k-points): 2 s on 4 vCPUs (AMD EPYC).", "Together these used 4.1 vCPU-minutes."]}}